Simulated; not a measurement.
{"material": "amorphous SiO₂/largely crystalline HfO₂ with an oxide layer of Nb", "family": "dipole layers between amorphous silica and largely crystalline hafnia", "design": {"dopant": "Nb", "codopant": null, "share": 50}, "added_cations_1e14_per_cm2": {"Nb": 7.26}, "method": "Learned potentials made this structure. NEP89 quenched the two films, and PET-MAD relaxed them, and then, with every mass set to 25 u, melted the middle of the stack at 5000 K, held it at 3200 K for 4.5 ps, cooled it to 1400 K in 9 ps and then to 100 K, and relaxed it. r²SCAN at 500 eV (PAW, Γ point, dipole correction) then relaxed it for up to 12 steps, towards 0.12 eV/Å. Atoms tagged 0 stayed where the potentials put them, and those tagged 2 moved as one body. The undoped stacks' and crystalline oxides' values were calculated beforehand in the DFT code, with the same PAW files. A threshold shift is the vacuum step of a blank, which is the same stack with a layer of HfO₂, less this stack's.", "check_against_measurements": "This method missed its check: for six elements, differences between mean shifts were 0.32 V off, where 0.25 was allowed and predicting no change gives 0.44. That supports a large change's direction, and not its size. The other quantities are unchecked. No measured shift was compared for Nb.", "limits": "There is no silicon channel, gate metal or fixed charge, and the layer was put at the interface by hand. The potentials have no explicit long-range electrostatics. PET-MAD's energies favour large dipoles more than r²SCAN's do, so it probably exaggerates differences between layers. The slab's free faces can set its gap. The melt's height is fixed by an assumed volume for each oxide, which the added thickness mostly repeats.", "note": "This is one small glass. Its step scatters from glass to glass by 0.6 to 1.2 V, depending on the layer, so only the mean of many is a prediction. A state's shares are as the DFT code divides it among the atoms, and another division would give other shares.", "zero_of_the_shifts": "The blank only adds HfO₂ to HfO₂, which should shift nothing, yet its vacuum step lies 0.26 ± 0.05 V from that of the stack with no layer, for an unknown cause. So the zero of these shifts is unsure by about that much, and those from the blank were mostly more negative than the measured ones. This layer's mean shift is negative from the blank and positive from the stack with no layer, so the calculation doesn't show which way it moves a threshold.", "threshold_shift_of_all_cells_V": {"mean": -0.194, "standard_error": 0.054, "cells": 128, "mean_from_the_stack_with_no_layer": 0.071}, "r2SCAN": {"vacuum_step_hafnia_less_silica_eV": -1.696, "slab_gap_eV": 2.856, "highest_filled_state_shares": {"Si": 0.0, "O": 0.94, "Hf": 0.05, "Nb": 0.0}, "lowest_empty_state_shares": {"Si": 0.02, "O": 0.32, "Hf": 0.03, "Nb": 0.63}, "threshold_shift_V": -0.706, "largest_force_left_eV_per_angstrom": 0.105, "dopants": {"Nb": {"effective_coordination_number": 4.83, "oxygen_bond_angstrom": 1.934, "share_of_its_oxygens_on_Si": 0.26, "share_of_its_oxygens_on_Hf": 0.59}}, "Si_O_Si_bridges": 43, "oxygens_on_one_Si": 10, "O_O_bonds": 0}, "structure_from_the_learned_potentials": {"cell_angstrom": [10.5, 10.5, 30.0], "elements": "Si O O O O O Si Si Si O O Si O O O O Si O Si O O Si Si O O O Si O O Si O O Si Si O Si O Si O O Si Si Si O O O O O Si O O O O O O O O O Si O O O Si O Si O Si O O O Si O Hf Hf Hf O O O O O O O O O O O O Hf Hf Hf O O Hf Hf Hf O Hf Hf O Hf Hf O O O O O Hf O O O Hf Hf O Hf O O O Hf O Hf O O O O O O O O Hf O O O O O O Hf Hf Hf O Hf O O O O O Nb O O Nb O O Nb O O O O O Nb O O Nb O O O O O O O Nb O Nb Nb", "tags": "1110001011101001010110000001010001111000110010010101001010110110100101012222112221122111111211222121212111221111211122122111122222122121222111221111111111111111111111111111", "positions_angstrom": [[0.212, 7.444, 11.898], [9.302, 5.017, 9.865], [3.874, 0.452, 9.889], [1.648, 9.165, 5.74], [3.771, 7.743, 5.362], [7.476, 1.032, 6.003], [0.613, 3.472, 13.241], [8.667, 5.42, 8.416], [2.407, 9.362, 12.993], [2.221, 3.453, 13.443], [5.46, 8.766, 16.2], [5.131, 8.196, 6.149], [9.808, 8.378, 10.949], [7.151, 5.95, 8.296], [3.136, 3.356, 7.305], [5.675, 6.156, 16.946], [9.757, 3.975, 6.394], [9.823, 7.001, 13.194], [4.71, 3.02, 7.277], [4.21, 2.683, 11.366], [1.539, 4.324, 9.487], [0.182, 9.459, 6.356], [2.316, 7.725, 6.058], [6.136, 0.165, 8.025], [9.752, 8.157, 6.019], [8.655, 4.036, 7.582], [6.038, 0.501, 6.466], [9.284, 10.439, 12.487], [9.465, 2.635, 5.589], [0.314, 4.814, 10.464], [4.958, 1.707, 6.339], [1.26, 6.576, 5.639], [10.224, 6.617, 6.204], [4.165, 9.43, 10.515], [2.797, 8.905, 14.494], [4.803, 1.822, 10.129], [1.46, 0.171, 12.977], [5.891, 5.716, 7.307], [1.317, 1.88, 8.607], [0.708, 3.971, 7.111], [6.625, 10.405, 9.585], [4.822, 7.267, 16.09], [0.189, 0.71, 8.766], [9.818, 6.382, 7.775], [4.34, 1.402, 13.898], [0.458, 9.828, 7.932], [9.933, 0.17, 5.64], [6.296, 1.252, 10.438], [9.016, 1.282, 6.356], [0.198, 3.806, 11.718], [6.062, 6.858, 6.133], [3.711, 9.524, 12.064], [9.345, 1.273, 7.977], [4.539, 5.926, 8.199], [3.515, 8.036, 9.92], [2.402, 7.455, 7.668], [1.534, 8.15, 12.422], [9.585, 5.311, 5.466], [10.444, 0.487, 13.514], [5.716, 4.175, 13.31], [4.741, 8.423, 7.72], [5.754, 9.214, 10.27], [9.38, 9.931, 10.956], [5.104, 2.772, 8.822], [2.084, 8.246, 15.78], [5.697, 9.625, 5.643], [1.774, 3.389, 8.176], [0.785, 6.227, 11.039], [5.662, 4.224, 6.708], [7.862, 5.954, 14.724], [3.788, 7.325, 8.475], [8.151, 10.028, 9.911], [4.35, 4.569, 24.198], [7.85, 9.821, 24.216], [6.099, 1.904, 23.101], [7.85, 0.789, 22.824], [2.722, 7.356, 21.043], [7.438, 0.609, 15.414], [6.101, 8.527, 24.585], [4.351, 3.316, 22.613], [7.853, 8.57, 22.631], [2.592, 9.876, 20.733], [2.929, 1.602, 17.174], [6.097, 5.716, 24.631], [6.096, 0.47, 24.637], [10.256, 10.279, 14.943], [5.966, 4.77, 20.764], [4.353, 3.575, 20.562], [4.383, 8.762, 20.533], [7.781, 3.477, 20.267], [6.081, 7.44, 20.902], [4.35, 0.788, 22.816], [8.009, 2.204, 16.615], [9.759, 1.105, 19.316], [4.349, 9.823, 24.213], [0.849, 0.79, 22.817], [0.849, 4.57, 24.204], [0.77, 3.696, 20.564], [4.352, 8.568, 22.63], [6.055, 5.933, 19.036], [7.848, 4.568, 24.202], [9.126, 0.371, 17.43], [2.6, 0.473, 24.634], [6.374, 1.121, 17.533], [3.216, 7.281, 16.442], [2.6, 2.175, 20.905], [2.601, 7.159, 23.11], [9.596, 3.277, 24.577], [9.437, 9.954, 20.549], [9.782, 2.278, 20.992], [2.66, 0.907, 19.244], [0.756, 8.923, 20.481], [9.603, 8.529, 24.587], [7.785, 8.601, 20.385], [2.096, 4.097, 16.714], [6.906, 4.173, 18.613], [7.85, 6.044, 22.818], [9.599, 1.907, 23.105], [9.682, 7.449, 20.871], [9.601, 7.16, 23.112], [2.601, 5.717, 24.631], [0.599, 7.526, 15.539], [6.103, 9.959, 20.842], [9.433, 4.752, 20.324], [0.894, 10.415, 19.021], [2.601, 3.277, 24.569], [0.845, 3.317, 22.619], [9.601, 0.472, 24.638], [2.6, 1.906, 23.1], [7.849, 3.317, 22.616], [2.601, 4.797, 20.875], [9.599, 5.717, 24.631], [0.851, 6.042, 22.817], [9.77, 8.341, 18.212], [0.85, 8.567, 22.63], [9.826, 6.431, 18.966], [0.85, 9.824, 24.212], [6.1, 7.159, 23.11], [6.098, 3.275, 24.57], [0.19, 3.737, 17.286], [9.78, 5.568, 16.948], [0.039, 4.658, 14.275], [4.351, 6.042, 22.813], [2.6, 8.529, 24.584], [1.572, 9.386, 16.795], [6.135, 5.005, 14.896], [1.005, 5.057, 18.956], [4.339, 10.194, 19.009], [5.974, 0.811, 19.405], [7.055, 9.491, 18.62], [7.816, 6.869, 19.103], [3.663, 3.26, 17.135], [5.904, 2.187, 20.95], [4.482, 3.717, 15.492], [10.375, 2.092, 13.546], [4.434, 2.263, 18.979], [8.407, 8.606, 16.058], [2.666, 6.181, 19.501], [7.765, 1.41, 19.734], [0.981, 2.456, 18.913], [4.087, 2.963, 13.284], [9.827, 2.659, 15.972], [7.086, 3.724, 15.849], [3.948, 4.708, 18.705], [4.267, 7.224, 19.085], [1.263, 7.437, 19.091], [5.041, 6.606, 14.624], [9.057, 2.912, 18.37], [7.013, 9.773, 16.622], [0.028, 0.388, 10.313], [9.696, 6.192, 14.906], [10.131, 9.418, 16.704]]}, "structure_after_r2SCAN": {"cell_angstrom": [10.5, 10.5, 30.0], "elements": "Si O O O O O Si Si Si O O Si O O O O Si O Si O O Si Si O O O Si O O Si O O Si Si O Si O Si O O Si Si Si O O O O O Si O O O O O O O O O Si O O O Si O Si O Si O O O Si O Hf Hf Hf O O O O O O O O O O O O Hf Hf Hf O O Hf Hf Hf O Hf Hf O Hf Hf O O O O O Hf O O O Hf Hf O Hf O O O Hf O Hf O O O O O O O O Hf O O O O O O Hf Hf Hf O Hf O O O O O Nb O O Nb O O Nb O O O O O Nb O O Nb O O O O O O O Nb O Nb Nb", "tags": "1110001011101001010110000001010001111000110010010101001010110110100101012222112221122111111211222121212111221111211122122111122222122121222111221111111111111111111111111111", "positions_angstrom": [[0.2, 7.445, 11.805], [9.313, 5.032, 9.861], [3.87, 0.423, 9.85], [1.648, 9.165, 5.74], [3.771, 7.743, 5.362], [7.476, 1.032, 6.003], [0.575, 3.411, 13.195], [8.667, 5.42, 8.416], [2.411, 9.373, 12.95], [2.168, 3.32, 13.414], [5.486, 8.57, 16.021], [5.131, 8.196, 6.149], [9.742, 8.308, 10.843], [7.151, 5.95, 8.296], [3.136, 3.356, 7.305], [5.586, 5.987, 16.808], [9.757, 3.975, 6.394], [9.848, 6.941, 13.107], [4.71, 3.02, 7.277], [4.128, 2.654, 11.314], [1.555, 4.322, 9.481], [0.182, 9.459, 6.356], [2.316, 7.725, 6.058], [6.136, 0.165, 8.025], [9.752, 8.157, 6.019], [8.655, 4.036, 7.582], [6.038, 0.501, 6.466], [9.352, 10.288, 12.489], [9.465, 2.635, 5.589], [0.33, 4.827, 10.439], [4.958, 1.707, 6.339], [1.26, 6.576, 5.639], [10.224, 6.617, 6.204], [4.176, 9.416, 10.497], [2.784, 8.792, 14.411], [4.777, 1.805, 10.106], [1.515, 0.212, 13.03], [5.891, 5.716, 7.307], [1.317, 1.88, 8.607], [0.708, 3.971, 7.111], [6.621, 10.413, 9.583], [4.784, 7.102, 15.924], [0.189, 0.71, 8.766], [9.818, 6.382, 7.775], [4.318, 1.269, 13.785], [0.458, 9.828, 7.932], [9.933, 0.17, 5.64], [6.263, 1.246, 10.447], [9.016, 1.282, 6.356], [0.189, 3.838, 11.697], [6.062, 6.858, 6.133], [3.728, 9.514, 12.045], [9.345, 1.273, 7.977], [4.539, 5.926, 8.199], [3.522, 8.024, 9.919], [2.402, 7.455, 7.668], [1.457, 8.269, 12.298], [9.585, 5.311, 5.466], [10.463, 0.442, 13.502], [5.73, 3.989, 13.204], [4.741, 8.423, 7.72], [5.766, 9.207, 10.262], [9.388, 9.882, 10.924], [5.104, 2.772, 8.822], [2.072, 8.132, 15.69], [5.697, 9.625, 5.643], [1.774, 3.389, 8.176], [0.841, 6.24, 10.982], [5.662, 4.224, 6.708], [7.833, 5.815, 14.582], [3.788, 7.325, 8.475], [8.149, 10.063, 9.912], [4.174, 4.481, 24.016], [7.674, 9.733, 24.034], [5.924, 1.816, 22.919], [7.674, 0.701, 22.642], [2.54, 7.265, 20.862], [7.379, 0.414, 15.203], [5.926, 8.439, 24.403], [4.175, 3.228, 22.431], [7.678, 8.482, 22.449], [2.387, 9.769, 20.49], [2.77, 1.506, 16.975], [5.922, 5.628, 24.449], [5.921, 0.382, 24.455], [10.29, 10.258, 14.954], [5.769, 4.681, 20.639], [4.205, 3.446, 20.38], [4.208, 8.656, 20.347], [7.62, 3.358, 20.135], [5.917, 7.345, 20.72], [4.174, 0.7, 22.634], [7.932, 2.025, 16.398], [9.578, 1.008, 19.136], [4.174, 9.735, 24.031], [0.674, 0.702, 22.635], [0.674, 4.482, 24.021], [0.62, 3.568, 20.389], [4.176, 8.48, 22.448], [5.914, 5.84, 18.916], [7.672, 4.48, 24.02], [8.952, 0.21, 17.286], [2.424, 0.385, 24.452], [6.288, 0.957, 17.322], [3.188, 7.129, 16.307], [2.434, 2.067, 20.696], [2.426, 7.071, 22.928], [9.42, 3.189, 24.394], [9.271, 9.865, 20.384], [9.606, 2.184, 20.81], [2.483, 0.78, 19.025], [0.556, 8.798, 20.259], [9.427, 8.441, 24.405], [7.636, 8.506, 20.212], [1.981, 4.018, 16.566], [6.758, 4.084, 18.518], [7.675, 5.956, 22.636], [9.423, 1.819, 22.923], [9.523, 7.338, 20.716], [9.426, 7.072, 22.929], [2.426, 5.629, 24.449], [0.566, 7.464, 15.491], [5.932, 9.86, 20.649], [9.278, 4.644, 20.162], [0.69, 10.295, 18.76], [2.425, 3.189, 24.387], [0.669, 3.229, 22.437], [9.425, 0.384, 24.456], [2.424, 1.818, 22.918], [7.674, 3.229, 22.434], [2.447, 4.694, 20.724], [9.424, 5.629, 24.449], [0.676, 5.954, 22.635], [9.654, 8.271, 18.189], [0.674, 8.479, 22.447], [9.66, 6.284, 18.825], [0.674, 9.736, 24.03], [5.925, 7.071, 22.928], [5.923, 3.187, 24.388], [0.067, 3.621, 17.108], [9.674, 5.479, 16.812], [0.017, 4.589, 14.256], [4.175, 5.954, 22.63], [2.424, 8.441, 24.401], [1.612, 9.257, 16.747], [6.106, 4.867, 14.757], [0.848, 4.912, 18.805], [4.177, 10.074, 18.819], [5.82, 0.687, 19.19], [6.911, 9.376, 18.461], [7.672, 6.769, 18.942], [3.535, 3.149, 16.959], [5.737, 2.07, 20.771], [4.384, 3.615, 15.327], [10.288, 2.037, 13.413], [4.303, 2.123, 18.78], [8.471, 8.448, 15.939], [2.51, 6.044, 19.345], [7.596, 1.316, 19.562], [0.815, 2.328, 18.727], [4.043, 2.849, 13.237], [9.744, 2.506, 15.8], [6.988, 3.587, 15.771], [3.782, 4.565, 18.541], [4.107, 7.094, 18.934], [1.119, 7.278, 18.905], [4.988, 6.44, 14.458], [8.906, 2.796, 18.161], [7.026, 9.606, 16.448], [0.045, 0.349, 10.31], [9.64, 6.142, 14.806], [10.163, 9.308, 16.672]]}, "run_times": ["melt and quench of 2 cells with the learned potential PET-MAD, 64 runs (172 atoms): 2,460 to 5,323 s each on 4 vCPUs (AMD EPYC, Intel Xeon).", "r²SCAN relaxation, 128 runs (172 atoms): 103 to 619 s each on 16 vCPUs (AMD EPYC, Intel Xeon).", "HSE06 single point, 4 runs (172 atoms): 422 to 573 s each on 16 vCPUs (AMD EPYC)."]}